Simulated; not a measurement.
{"formula": "La3S4", "space_group": "I-43d", "property": "the elastic constants, and the bulk, shear and Young's moduli, in HSE06+D3", "method": {"name": "small strains in HSE06, starting from the crystal as relaxed in HSE06+D3", "program": "dft", "run_in": "HSE06+D3", "as_run": ["The DFT code strained the relaxed crystal in HSE06+D3. Its stresses are corrected for a coarse k-mesh by runs of r²SCAN+rVV10. r²SCAN+rVV10 has next to no gap there, so a second coarse mesh checks that correction."], "in_general": "The crystal is relaxed in HSE06, with D3 dispersion if its ground state is in HSE06+D3 or has layers, chains or molecules, and strained slightly along each independent direction, in its magnetic order. Each cell's atoms are relaxed on a coarse k-mesh, and r²SCAN's change of stress on a fine one corrects for that, except in magnetic, correlated or nearly gapless insulators. The moduli are Hill's means at 0 K. The DFT code relaxes the crystal and each strained cell's atoms, and gives the stresses. Our own scripts combine them and fit the constants.", "caveats": ["Those differ slightly, which adds to the error of any difference between the runs, and can by itself fail a check."]}, "notes": ["The DFT code strained the relaxed crystal in HSE06+D3. Its stresses are corrected for a coarse k-mesh by runs of r²SCAN+rVV10. r²SCAN+rVV10 has next to no gap there, so a second coarse mesh checks that correction."], "caution": "Some of these results are doubtful; see the notes after them.", "structure": {"cell": {"a": 8.568}, "sites": [["La", "12a", 0.375, 0, 0.25], ["S", "16c", 0.0758, 0.0758, 0.0758]], "relaxed_in": "HSE06+D3", "starting_structure": "a measured one from the Crystallography Open Database"}, "values": {"bulk_modulus_in_HSE06+D3_in_GPa": 93, "shear_modulus_in_HSE06+D3_in_GPa": 37, "Young's_modulus_in_HSE06+D3_in_GPa": 99}, "notes_on_the_results": {"notes": ["Elastic constants in GPa (atoms relaxed under strains of about 2%): C₁₁ = 141, C₁₂ = 68.8, C₄₄ = 38.1.", "A polycrystal, by Hill's mean: bulk modulus 92.9 GPa, shear modulus 37.3 GPa, Young's modulus 98.7 GPa, Poisson's ratio 0.32.", "A strain moves atoms by up to 0.07 Å, so a constant may depend on the strain's size.", "With 64 k-points on the coarse mesh in place of 32, the bulk and shear moduli are 93.0 and 37.6 GPa, and single strains' stiffnesses move by up to 1%.", "Held at HSE06+D3's lattice and not its own, and with its atoms relaxed, r²SCAN+rVV10 gives a bulk modulus of 104 GPa and a shear modulus of 43.6 GPa."], "on_the_method": {"caveats": ["With 64 k-points on the coarse mesh in place of 32, the bulk and shear moduli are 93.0 and 37.6 GPa, and single strains' stiffnesses move by up to 1%."]}}, "run_times": {"this_calculation": ["r²SCAN+rVV10 relaxation in a fixed cell for the elastic constants, 3 runs (14 atoms, 8×8×8 k-mesh): from 16 s (3 steps) to 1.7 min (6 steps) on 16 vCPUs (AMD EPYC), summing to 3.1 min.", "HSE06+D3 relaxation in a fixed cell for the elastic constants, 2 runs (14 atoms, 32 k-points): 3.8 min (6 steps) and 4.1 min (5 steps) on 16 vCPUs (AMD EPYC).", "r²SCAN+rVV10 single point for the elastic constants, 4 runs (14 atoms): from 13 s (32 k-points) to 20 s (4×4×4 k-mesh) on 4 vCPUs (Intel Xeon), summing to 68 s.", "r²SCAN+rVV10 single point for the elastic constants, 2 runs (14 atoms, 8×8×8 k-mesh): 14 to 18 s each on 16 vCPUs (AMD EPYC).", "HSE06+D3 single point for the elastic constants, 2 runs (14 atoms, 4×4×4 k-mesh): 89 s to 2.3 min each on 16 vCPUs (AMD EPYC).", "Together these used 4.2 vCPU-hours."]}}